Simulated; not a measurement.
{"material": "PbTiO₃/La₀.₅Y₀.₅Al₀.₇₅Ga₀.₂₅O₃ on NdGaO₃(001)", "family": "junctions of perovskite oxides", "design": {"substrate": "NdGaO3", "face": "001", "first": "PbTiO3", "second": "La0.5Y0.5Al0.75Ga0.25O3"}, "junction": "PbTiO₃/La₀.₅Y₀.₅Al₀.₇₅Ga₀.₂₅O₃ on NdGaO₃(001)", "structure": "perovskite", "substrate": "NdGaO₃", "face": "(001)", "method": {"program": "dft", "version": "0.2.0 for most permittivities and relaxations of superlattices", "settings": "PAW at 520 eV. Each layer is relaxed in r²SCAN as a strained bulk crystal. Its band edges are those of a dielectric-dependent hybrid, which is PBE0 with its share of exact exchange set once to the inverse of the layer's electronic permittivity in r²SCAN. r²SCAN adds the shifts from a finer k-mesh and from spin–orbit coupling. The potentials at the atoms of an r²SCAN superlattice line up the two layers, whose middles are held while the interfaces relax, and the barriers are the mean of its two interfaces'."}, "check_against_measurements": {"summary": "The barrier for holes was compared with five measured junctions (Schafranek et al., 2011; Treske et al., 2015; Baniecki et al., 2017; Kim et al., 2019; Hoffmann et al., 2026), which are too few for a verdict. Two of the five are photoemission values that their authors think 0.3 and 0.4 eV too small, and two more junctions were left out since laboratories disagree. Its mean error was 0.58 eV in a value, more than the measured values' mean size of 0.34 eV, and 0.43 eV in a change between two junctions, which beats predicting no change (0.73 eV) only through one of the five. Two barriers calculated as 1.1 eV were measured as 0.16 and 0.30 eV, and one calculated as −0.54 eV as 0.15 eV. HSE06, which hadn't been chosen beforehand, did better on the same five, with 0.37 eV in a value and 0.16 eV in a change. The barrier for electrons did worse than predicting no change, with a mean error of 1.2 eV on six junctions, whose values were derived from valence offsets and gaps, or from tunnelling fits that their authors call underestimates (Kim et al., 2017 and 2019; Cho et al., 2021). Alloys and the gaps are unchecked.", "properties": {"barrier for holes": {"bar": "missed, with too few cases, an error in a change of 0.43 eV, against a bar of 0.35 and 0.73 for predicting no change, and an error in a value of 0.58 eV, against a bar of 0.17", "least_change_taken_as_resolved": "0.75 eV"}}, "failed": {"barrier for electrons": "an error in a change of 0.83 eV, against a bar of 0.13 and 0.27 for predicting no change"}}, "warnings": "An alloy is one small ordered cell, the interfaces are undoped, and the atoms don't vibrate. Whether a layer could be grown, or would relax its strain, separate or take another structure, is untested. Each bulk layer keeps a centre of inversion, so a ferroelectric is calculated unpolarised. The superlattice's free planes can polarise. In five junctions with a titanate, barring their moves in the plane changed the r²SCAN line-up by up to 0.05 eV. Relaxed in the DFT code's r²SCAN, eleven alloys' lattice constants lay from 0.1% below to 0.8% above the interpolated ones, so an alloy's strains can be out by that much. Two B cations in equal amounts are in rock-salt order, whose gap may be far from a random alloy's. The layers share an AO plane at one interface and a BO₂ plane at the other, and the barriers are the mean of the two. Those planes leave no charge even where the cations' valences differ, so any electron gas is left out.", "definitions": "The barrier for electrons is the second layer's conduction edge less the first's, and that for holes is the first's valence edge less the second's. Of the four methods, the last is the result, and the only one that the check against measurements speaks of. The substrate only sets the lattice in the plane. Strain is positive under tension, against a lattice that in an alloy is interpolated linearly between calculated ones.", "barriers_from_the_first_layer_into_the_second_eV": {"r²SCAN": {"electrons": 2.851, "holes": 0.54}, "HSE06": {"electrons": 2.668, "holes": 0.955}, "dielectric-dependent hybrid": {"electrons": 3.05, "holes": 1.411}, "that hybrid with spin–orbit coupling": {"electrons": 3.084, "holes": 1.404}}, "calculated_alignment": "straddling (type I)", "layers": [{"material": "PbTiO₃", "is_an_ordered_model_of_an_alloy": false, "strains_along_the_cell_vectors_in_the_plane_percent": [-1.69, -1.69], "principal_strains_in_the_plane_percent": [-1.69, -1.69], "strain_along_the_growth_percent": 1.69, "mean_bonds_A": {"Ti–O": 1.962}, "mean_B_O_B_angles_degrees": {"in the plane": 168.7, "across the plane": 179.8}, "electronic_permittivity_r2scan": 7.59, "share_of_exact_exchange": 0.132, "orbitals_of_the_edges_r2scan": {"valence": {"O 2p": 0.72, "Pb 6s": 0.277}, "conduction": {"Ti 3d": 0.998}}, "gap_eV": {"r²SCAN": 1.705, "HSE06": 2.513, "dielectric-dependent hybrid": 2.34, "that hybrid with spin–orbit coupling": 2.313}, "structure_before_relaxing_A": {"symbols": ["O", "O", "O", "O", "O", "O", "O", "O", "O", "O", "O", "O", "Ti", "Ti", "Ti", "Ti", "Pb", "Pb", "Pb", "Pb"], "cell": [[5.47, 0.0, 0.0], [0.0, 5.47, 0.0], [0.0, 0.0, 7.949859]], "positions": [[1.23075, 1.50425, -0.198738], [3.96575, 1.23075, 0.198738], [1.50425, 4.23925, -0.198738], [4.23925, 3.96575, 0.198738], [0.273511, 0.0, 1.987465], [2.461489, 2.735, 1.987465], [1.50425, 1.23075, 4.173668], [4.23925, 1.50425, 3.776191], [1.23075, 3.96575, 4.173668], [3.96575, 4.23925, 3.776191], [-0.273511, 0.0, 5.962394], [3.008511, 2.735, 5.962394], [0.0, 0.0, 0.0], [2.735, 2.735, 0.0], [0.0, 0.0, 3.974929], [2.735, 2.735, 3.974929], [2.735, 0.0, 1.987465], [0.0, 2.735, 1.987465], [2.735, 0.0, 5.962394], [0.0, 2.735, 5.962394]]}, "structure_after_relaxing_A": {"symbols": ["O", "O", "O", "O", "O", "O", "O", "O", "O", "O", "O", "O", "Ti", "Ti", "Ti", "Ti", "Pb", "Pb", "Pb", "Pb"], "cell": [[5.47, 0.0, 0.0], [0.0, 5.47, 0.0], [0.0, -0.000982, 8.002274]], "positions": [[1.232354, 1.501673, 7.999909], [3.967354, 1.232346, 0.002365], [1.502646, 4.236673, 7.999909], [4.237646, 3.967346, 0.002365], [0.003773, -0.000245, 2.000569], [2.731227, 2.734755, 2.000569], [1.502646, 1.231855, 4.003503], [4.237646, 1.502164, 3.998772], [1.232354, 3.966855, 4.003503], [3.967354, 4.237164, 3.998772], [5.466227, -0.000736, 6.001706], [2.738773, 2.734264, 6.001706], [0.0, -0.0, 0.0], [2.735, 2.735, 0.0], [0.0, -0.000491, 4.001137], [2.735, 2.734509, 4.001137], [2.734483, -0.000245, 2.000569], [0.000517, 2.734755, 2.000569], [2.735517, -0.000736, 6.001706], [-0.000517, 2.734264, 6.001706]]}}, {"material": "La₀.₅Y₀.₅Al₀.₇₅Ga₀.₂₅O₃", "is_an_ordered_model_of_an_alloy": true, "strains_along_the_cell_vectors_in_the_plane_percent": [2.49, 2.49], "principal_strains_in_the_plane_percent": [2.49, 2.49], "strain_along_the_growth_percent": -1.79, "mean_bonds_A": {"Al–O": 1.934, "Ga–O": 1.993}, "mean_B_O_B_angles_degrees": {"in the plane": 157.8, "across the plane": 154.0}, "electronic_permittivity_r2scan": 4.17, "share_of_exact_exchange": 0.24, "orbitals_of_the_edges_r2scan": {"valence": {"O 2p": 0.939, "La 5p": 0.013, "La 5d": 0.028, "La 4f": 0.005, "Y 4d": 0.008}, "conduction": {"O 2s": 0.037, "O 2p": 0.09, "La 5d": 0.474, "La 4f": 0.086, "Y 4d": 0.309}}, "gap_eV": {"r²SCAN": 5.097, "HSE06": 6.136, "dielectric-dependent hybrid": 6.801, "that hybrid with spin–orbit coupling": 6.801}, "structure_before_relaxing_A": {"symbols": ["O", "O", "O", "O", "O", "O", "O", "O", "O", "O", "O", "O", "Al", "Al", "Al", "Ga", "La", "Y", "La", "Y"], "cell": [[5.47, 0.0, 0.0], [0.0, 5.47, 0.0], [0.0, 0.0, 7.436358]], "positions": [[1.23075, 1.50425, -0.185925], [3.96575, 1.23075, 0.185925], [1.50425, 4.23925, -0.185925], [4.23925, 3.96575, 0.185925], [0.273476, 0.0, 1.859089], [2.461524, 2.735, 1.859089], [1.23075, 1.50425, 3.904104], [3.96575, 1.23075, 3.532254], [1.50425, 4.23925, 3.904104], [4.23925, 3.96575, 3.532254], [-0.273476, 0.0, 5.577268], [3.008476, 2.735, 5.577268], [0.0, 0.0, 0.0], [2.735, 2.735, 0.0], [0.0, 0.0, 3.718179], [2.735, 2.735, 3.718179], [2.735, 0.0, 1.859089], [0.0, 2.735, 1.859089], [2.735, 0.0, 5.577268], [0.0, 2.735, 5.577268]]}, "structure_after_relaxing_A": {"symbols": ["O", "O", "O", "O", "O", "O", "O", "O", "O", "O", "O", "O", "Al", "Al", "Al", "Ga", "La", "Y", "La", "Y"], "cell": [[5.47, 0.0, 0.0], [0.0, 5.47, 0.0], [0.007558, 0.01786, 7.411922]], "positions": [[1.199473, 1.566577, 7.094331], [3.984759, 1.243342, 0.258889], [1.492799, 4.244518, 7.153033], [4.278085, 3.921283, 0.317591], [0.351746, 0.172064, 1.844314], [2.269153, 2.744466, 1.814708], [1.118648, 1.580895, 4.027279], [3.973004, 1.180456, 3.445459], [1.504554, 4.307404, 3.966463], [4.35891, 3.906964, 3.384643], [5.125811, -0.154204, 5.567608], [3.208405, 2.743394, 5.597214], [-0.0, 0.0, 0.0], [2.735, 2.735, 0.0], [0.003779, 0.00893, 3.705961], [2.738779, 2.74393, 3.705961], [2.760367, -0.152243, 1.842299], [-0.033271, 2.49906, 1.841621], [2.717191, 0.170103, 5.569623], [0.040829, 2.9888, 5.570301]]}}], "superlattice": {"thicknesses_A": {"La₀.₅Y₀.₅Al₀.₇₅Ga₀.₂₅O₃": 20.4, "PbTiO₃": 26.0}, "atoms_held": [1, 3, 6, 8, 11, 14, 17, 20, 23, 26, 29, 31, 34, 36, 39, 42, 45, 48, 51, 53, 56, 59, 63, 66, 70, 73, 76, 79, 82, 85, 89, 92, 95, 98, 102, 105, 108, 111, 115, 118], "structure_before_relaxing_A": {"symbols": ["O", "O", "O", "O", "O", "O", "O", "O", "O", "O", "O", "O", "O", "O", "O", "O", "O", "O", "O", "O", "O", "O", "O", "O", "O", "O", "O", "O", "O", "O", "O", "O", "O", "Al", "Al", "Al", "Al", "Al", "Al", "Al", "Al", "Ga", "Ga", "Ga", "La", "La", "La", "Y", "Y", "Y", "La", "La", "Y", "Y", "Y", "O", "O", "O", "O", "O", "O", "O", "O", "O", "O", "O", "O", "O", "O", "O", "O", "O", "O", "O", "O", "O", "O", "O", "O", "O", "O", "O", "O", "O", "O", "O", "O", "O", "O", "O", "O", "O", "O", "O", "Ti", "Ti", "Ti", "Ti", "Ti", "Ti", "Ti", "Ti", "Ti", "Ti", "Ti", "Ti", "Ti", "Pb", "Pb", "Pb", "Pb", "Pb", "Pb", "Pb", "Pb", "Pb", "Pb", "Pb", "Pb", "Pb"], "cell": [[5.47, 0.0, 0.0], [0.0, 5.47, 0.0], [0.020784, 0.045924, 46.390176]], "positions": [[1.2127, 1.594641, 46.072585], [1.199473, 1.566577, 7.094331], [1.207031, 1.584437, 14.506253], [3.992317, 1.261202, 7.670811], [3.999875, 1.279062, 15.082733], [1.506026, 4.272582, 46.131287], [1.492799, 4.244518, 7.153033], [1.500357, 4.262378, 14.564955], [4.285643, 3.939143, 7.729513], [4.293201, 3.957003, 15.141435], [0.351746, 0.172064, 1.844314], [0.359304, 0.189924, 9.256236], [0.366862, 0.207784, 16.668158], [2.269153, 2.744466, 1.814708], [2.276711, 2.762326, 9.22663], [2.284269, 2.780186, 16.638552], [1.118648, 1.580895, 4.027279], [1.126206, 1.598755, 11.439201], [1.133764, 1.616615, 18.851123], [3.973004, 1.180456, 3.445459], [3.980562, 1.198316, 10.857381], [3.98812, 1.216176, 18.269303], [1.504554, 4.307404, 3.966463], [1.512112, 4.325264, 11.378385], [1.51967, 4.343124, 18.790307], [4.35891, 3.906964, 3.384643], [4.366468, 3.924824, 10.796565], [4.374026, 3.942684, 18.208487], [5.125811, 5.315796, 5.567608], [5.133369, 5.333656, 12.97953], [3.208405, 2.743394, 5.597214], [3.215963, 2.761254, 13.009136], [3.223521, 2.779114, 20.421058], [0.0, 0.0, 0.0], [0.007558, 0.01786, 7.411922], [0.015116, 0.03572, 14.823844], [2.742558, 2.75286, 7.411922], [2.750116, 2.77072, 14.823844], [0.003779, 0.00893, 3.705961], [0.011337, 0.02679, 11.117883], [0.018895, 0.04465, 18.529805], [2.738779, 2.74393, 3.705961], [2.746337, 2.76179, 11.117883], [2.753895, 2.77965, 18.529805], [2.760367, 5.317757, 1.842299], [2.767925, 5.335617, 9.254221], [2.775483, 5.353477, 16.666143], [5.436729, 2.49906, 1.841621], [5.444287, 2.51692, 9.253543], [5.451845, 2.53478, 16.665465], [2.717191, 0.170103, 5.569623], [2.724749, 0.187963, 12.981545], [0.040829, 2.9888, 5.570301], [0.048387, 3.00666, 12.982223], [0.055945, 3.02452, 20.394145], [1.253138, 1.551524, 22.380989], [1.253138, 1.550542, 30.383263], [1.253138, 1.54956, 38.385537], [3.988138, 1.281215, 22.385719], [3.988138, 1.280233, 30.387993], [3.988138, 1.279251, 38.390267], [3.967354, 1.232346, 0.002365], [1.52343, 4.286524, 22.380989], [1.52343, 4.285542, 30.383263], [1.52343, 4.28456, 38.385537], [4.25843, 4.016215, 22.385719], [4.25843, 4.015233, 30.387993], [4.25843, 4.014251, 38.390267], [4.237646, 3.967346, 0.002365], [0.024558, 0.048624, 24.383923], [0.024558, 0.047642, 32.386197], [0.024558, 0.04666, 40.388471], [2.752011, 2.783624, 24.383923], [2.752012, 2.782642, 32.386197], [2.752012, 2.78166, 40.388471], [1.52343, 1.280724, 26.386857], [1.52343, 1.279742, 34.389131], [1.52343, 1.27876, 42.391405], [4.25843, 1.551033, 26.382126], [4.25843, 1.550051, 34.3844], [4.25843, 1.549069, 42.386674], [1.253138, 4.015724, 26.386857], [1.253138, 4.014742, 34.389131], [1.253138, 4.01376, 42.391405], [3.988138, 4.286033, 26.382126], [3.988138, 4.285051, 34.3844], [3.988138, 4.284069, 42.386674], [0.017011, 0.049115, 20.382786], [0.017011, 0.048133, 28.38506], [0.017011, 0.047151, 36.387334], [5.487012, 0.046169, 44.389608], [2.759558, 2.783133, 28.38506], [2.759558, 2.782151, 36.387334], [2.759558, 2.781169, 44.389608], [0.020785, 0.048869, 22.383354], [0.020785, 0.047887, 30.385628], [0.020785, 0.046905, 38.387902], [2.755784, 2.783869, 22.383354], [2.755784, 2.782887, 30.385628], [2.755784, 2.781905, 38.387902], [2.735, 2.735, -0.0], [0.020785, 0.048378, 26.384491], [0.020785, 0.047396, 34.386765], [0.020785, 0.046414, 42.389039], [2.755784, 2.783378, 26.384491], [2.755784, 2.782396, 34.386765], [2.755784, 2.781414, 42.389039], [2.755268, 0.048624, 24.383923], [2.755268, 0.047642, 32.386197], [2.755267, 0.04666, 40.388471], [0.021302, 2.783624, 24.383923], [0.021302, 2.782642, 32.386197], [0.021302, 2.78166, 40.388471], [2.756301, 0.049115, 20.382786], [2.756301, 0.048133, 28.38506], [2.756301, 0.047151, 36.387334], [2.756301, 0.046169, 44.389608], [0.020268, 2.783133, 28.38506], [0.020268, 2.782151, 36.387334], [0.020268, 2.781169, 44.389608]]}, "structure_after_relaxing_A": {"symbols": ["O", "O", "O", "O", "O", "O", "O", "O", "O", "O", "O", "O", "O", "O", "O", "O", "O", "O", "O", "O", "O", "O", "O", "O", "O", "O", "O", "O", "O", "O", "O", "O", "O", "Al", "Al", "Al", "Al", "Al", "Al", "Al", "Al", "Ga", "Ga", "Ga", "La", "La", "La", "Y", "Y", "Y", "La", "La", "Y", "Y", "Y", "O", "O", "O", "O", "O", "O", "O", "O", "O", "O", "O", "O", "O", "O", "O", "O", "O", "O", "O", "O", "O", "O", "O", "O", "O", "O", "O", "O", "O", "O", "O", "O", "O", "O", "O", "O", "O", "O", "O", "Ti", "Ti", "Ti", "Ti", "Ti", "Ti", "Ti", "Ti", "Ti", "Ti", "Ti", "Ti", "Ti", "Pb", "Pb", "Pb", "Pb", "Pb", "Pb", "Pb", "Pb", "Pb", "Pb", "Pb", "Pb", "Pb"], "cell": [[5.47, 0.0, 0.0], [0.0, 5.47, 0.0], [0.020784, 0.045924, 46.390176]], "positions": [[1.310626, 1.473517, 46.22745], [1.199473, 1.566577, 7.094331], [1.197562, 1.590549, 14.501388], [3.992317, 1.261202, 7.670811], [3.989548, 1.272299, 15.081972], [1.508091, 4.264835, 46.231636], [1.492799, 4.244518, 7.153033], [1.500565, 4.26679, 14.567315], [4.285643, 3.939143, 7.729513], [4.289619, 3.957412, 15.147945], [0.329037, 0.157553, 1.861638], [0.359304, 0.189924, 9.256236], [0.362078, 0.209015, 16.664356], [2.302893, 2.738746, 1.854221], [2.276711, 2.762326, 9.22663], [2.285798, 2.771399, 16.63363], [1.107264, 1.595166, 4.026141], [1.126206, 1.598755, 11.439201], [1.095773, 1.636596, 18.833126], [3.963527, 1.176493, 3.446391], [3.980562, 1.198316, 10.857381], [4.007768, 1.252238, 18.255206], [1.517802, 4.31909, 3.962044], [1.512112, 4.325264, 11.378385], [1.461371, 4.294862, 18.760264], [4.36863, 3.8962, 3.389942], [4.366468, 3.924824, 10.796565], [4.356293, 3.950591, 18.243843], [5.126695, 5.314637, 5.567467], [5.133369, 5.333656, 12.97953], [3.211226, 2.744629, 5.605408], [3.215963, 2.761254, 13.009136], [3.179955, 2.780027, 20.442203], [0.022703, -0.053313, -0.024205], [0.007558, 0.01786, 7.411922], [0.011473, 0.03914, 14.823981], [2.742558, 2.75286, 7.411922], [2.747792, 2.77025, 14.824939], [-0.000352, 0.004318, 3.707026], [0.011337, 0.02679, 11.117883], [0.016191, 0.062607, 18.518509], [2.750389, 2.755393, 3.732455], [2.746337, 2.76179, 11.117883], [2.726839, 2.76132, 18.526863], [2.755811, 5.339394, 1.800682], [2.767925, 5.335617, 9.254221], [2.773568, 5.353272, 16.690561], [5.448051, 2.49477, 1.86255], [5.444287, 2.51692, 9.253543], [5.448533, 2.544306, 16.665568], [2.716381, 0.173333, 5.566948], [2.724749, 0.187963, 12.981545], [0.043256, 2.991131, 5.579298], [0.048387, 3.00666, 12.982223], [0.018399, 3.059022, 20.318956], [1.12879, 1.623767, 22.044726], [1.253138, 1.550542, 30.383263], [1.254344, 1.591228, 38.35755], [3.917556, 1.203661, 22.513044], [3.988138, 1.280233, 30.387993], [4.013411, 1.335526, 38.421545], [4.09075, 1.297437, 0.213401], [1.490778, 4.230706, 22.185208], [1.52343, 4.285542, 30.383263], [1.550513, 4.32782, 38.367741], [4.31752, 3.927879, 22.475744], [4.25843, 4.015233, 30.387993], [4.249756, 4.056289, 38.415264], [4.268597, 3.981976, 0.283128], [0.162024, 0.008172, 24.355283], [0.024558, 0.047642, 32.386197], [0.115322, 0.111778, 40.376595], [2.612938, 2.704837, 24.35701], [2.752012, 2.782642, 32.386197], [2.694351, 2.828931, 40.398051], [1.485696, 1.283052, 26.436276], [1.52343, 1.279742, 34.389131], [1.427305, 1.413832, 42.481314], [4.172088, 1.419815, 26.320862], [4.25843, 1.550051, 34.3844], [4.203608, 1.510384, 42.332089], [1.295359, 4.017705, 26.426071], [1.253138, 4.014742, 34.389131], [1.381866, 4.164208, 42.474647], [4.069604, 4.16213, 26.311238], [3.988138, 4.285051, 34.3844], [4.072927, 4.231459, 42.317103], [-0.249299, -0.112124, 20.421239], [-0.021085, -0.000839, 28.38276], [0.017011, 0.047151, 36.387334], [5.351872, 0.055956, 44.419398], [2.794678, 2.74274, 28.381157], [2.759558, 2.782151, 36.387334], [2.930503, 2.828945, 44.38755], [-0.018884, 0.1681, 22.320958], [0.020785, 0.047887, 30.385628], [0.011535, -0.015711, 38.423086], [2.798186, 2.882171, 22.341104], [2.755784, 2.782887, 30.385628], [2.730746, 2.724229, 38.365194], [2.695919, 2.682845, -0.09049], [0.046447, 0.121916, 26.362665], [0.020785, 0.047396, 34.386765], [-0.028593, -0.030072, 42.482081], [2.753366, 2.854667, 26.374004], [2.755784, 2.782396, 34.386765], [2.741738, 2.70329, 42.346122], [2.77547, 0.181286, 24.432391], [2.755268, 0.047642, 32.386197], [2.68859, -0.087853, 40.385904], [0.060824, 2.929482, 24.371681], [0.021302, 2.782642, 32.386197], [-0.016806, 2.631348, 40.389367], [2.69485, 0.186915, 20.378559], [2.781605, 0.136317, 28.3937], [2.756301, 0.047151, 36.387334], [2.67869, -0.073215, 44.341332], [0.019174, 2.876894, 28.387197], [0.020268, 2.782151, 36.387334], [-0.017357, 2.672597, 44.397902]]}}, "run_times": ["r²SCAN relaxation of a strained layer in the DFT code, 4 runs (20 atoms): 26 to 60 s each on 16 vCPUs (AMD EPYC, Intel Xeon).", "r²SCAN bands and permittivity of a strained layer in the DFT code, 2 runs (20 atoms): 110 to 136 s each on 16 vCPUs (AMD EPYC, Intel Xeon).", "r²SCAN, HSE06, dielectric-dependent hybrid and spin–orbit levels of a strained layer in the DFT code, 2 runs (20 atoms): 91 to 200 s each on 16 vCPUs (AMD EPYC, Intel Xeon).", "r²SCAN relaxation of the superlattice (120 atoms): 342 s on 16 vCPUs (AMD EPYC)."]}